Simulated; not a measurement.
{"formula": "Na4In3NpS8", "space_group": "R-3m", "property": "magnetic ground state among collinear orders", "method": {"name": "r²SCAN", "program": "dft", "known_error": "On compounds of Ce, Yb and the actinides in our tests, it told rightly whether a magnet has a net moment or is an antiferromagnet in 29 of 41, and gave moments to 30 of 43 that have no magnetic order."}, "notes": ["The moments are spins alone, and a site's is that within a sphere whose radius is about 0.4 of its atom's shortest bond.", "The values with spin–orbit coupling rest on a further run, with no atom moved and the spins started along c. All the others leave it out. A small change in an actinide's spin doesn't show that the coupling matters little.", "A partly filled 5f shell has several states in r²SCAN, and a calculation can end in one that is up to 0.1 eV per atom above the lowest, with another gap and another ranking of the magnetic orders.", "The moments on neptunium are the spins alone, without the orbital moment, which opposes the spin and is usually as large or larger. The real moments on neptunium, and their order, may be quite different, or they may vanish.", "r²SCAN puts the filled 5f levels of neptunium too high and the empty ones too low, so the real gap may be much wider than r²SCAN's."], "caution": "Some of these results are doubtful; see the notes after them.", "structure": {"cell": {"a": 7.77, "c": 20.071}, "sites": [["Na", "3a", 0, 0, 0], ["Na", "9e", 0.5, 0, 0], ["In", "9d", 0.5, 0, 0.5], ["Np", "3b", 0, 0, 0.5], ["S", "6c", 0, 0, 0.238], ["S", "18h", 0.1598, 0.8402, 0.0902]], "relaxed_in": "r²SCAN", "starting_structure": "a calculated one from the Alexandria database"}, "values": {"magnetic_order": "ferromagnetic", "kind_of_order_is_decided_in_this_method": false, "net_moment_μB_per_formula_unit": 4.0, "magnetisation_T": 0.13, "site_moments_μB": {"Np": 3.65}, "with_spin_orbit": {"sizes_of_spin_moments_μB": {"Np": 3.49}, "net_spin_moment_μB_per_formula_unit": 3.84}, "without_it_on_the_same_k_points": {"sizes_of_spin_moments_μB": {"Np": 3.65}, "net_spin_moment_μB_per_formula_unit": 4.0}, "list_of_orders": [{"order": "parallel spins", "energy_meV_per_magnetic_atom": 0}, {"order": "spins opposed in none of the Np–Np pairs at 7.77 Å and all at 8.06 Å", "energy_meV_per_magnetic_atom": 0.2}, {"order": "spins opposed in 2/3 of the Np–Np pairs at 7.77 Å and 1/3 at 8.06 Å", "energy_meV_per_magnetic_atom": 0.2}, {"order": "spins opposed in 2/3 of the Np–Np pairs at 7.77 Å and 2/3 at 8.06 Å", "energy_meV_per_magnetic_atom": 0.4}]}, "ground_state": {"method": "r²SCAN", "program": "dft", "energy_above_hull_meV_per_atom": 35}, "notes_on_the_results": {"notes": ["A run with spin–orbit coupling can settle in several states, so it was started both afresh and from the saved density of a run without the coupling. The start from the density gives the values with the coupling, since it ended 227 meV per Np atom below the fresh start, which had no gap, or one under 0.05 eV. These starts can't rule out a still lower state. Each run that read the density was on the DFT code, and its time includes a repeat of the run that saved it.", "By their coarse meshes of k-points, the list's energies can be several meV off.", "The magnetic order is undecided, since the lowest states are too close to rank with confidence. One of them has opposed spins and no net moment, and the values are for another. The spins lie 7.8 Å or more apart and hardly couple, so they would be paramagnetic at all but the lowest temperatures.", "This is the lowest state found from four collinear starts. The list's distances and energies, per Np, are from rougher runs with fewer k-points, on the structure relaxed from parallel spins. With the full k-points, and relaxed only where that promised a gain, the best other state lies 0.1 meV per Np higher."]}}